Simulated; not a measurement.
{"formula": "Rh4PdPt3", "space_group": "C2/m", "property": "plasma frequency and Fermi velocity", "method": {"name": "r²SCAN", "program": "The DFT code and BoltzTraP2 26.3.1", "known_error": "In our tests on 28 metals, its plasma frequencies missed the measured ones by 13% in the median and were mostly too high, most of all in the magnets Fe and FeSn, at 1.7 and 2.6 times the measured."}, "notes": ["These are the figures of the magnetic order that is given, and can change much with that order."], "caution": "Some of these results are doubtful; see the notes after them.", "structure": {"cell": {"a": 8.621, "b": 3.875, "c": 7.747, "beta": 116.67}, "sites": [["Rh", "4i", 0.2496, 0, 0.3748], ["Rh", "4i", 0.25, 0, 0.8751], ["Pd", "2a", 0, 0, 0], ["Pt", "2c", 0, 0, 0.5], ["Pt", "4i", 0.4992, 0, 0.2499]], "relaxed_in": "r²SCAN", "starting_structure": "a calculated one from the Alexandria database"}, "values": {"plasma_frequency_eV": null, "rms_fermi_velocity_1e5_m_per_s": null, "resistivity_times_mean_free_path_1e-16_ohm_m2": null}, "ground_state": {"method": "r²SCAN", "program": "dft", "energy_above_hull_meV_per_atom": 39, "magnetic_order": "antiferromagnetic", "kind_of_order_is_decided_in_this_method": false}, "notes_on_the_results": {"notes": ["The sums over the Fermi surface are at 300 K, without spin–orbit coupling. The plasma frequency is Drude's, unscreened. All electrons are taken to have one mean free path λ, which isn't calculated. Correlations that make electrons heavier are left out. The figures below failed a check, so they are only a guide, and aren't given as values.", "The plasma frequency is 5.48 eV along b, 5.38 at 4° from c and 5.31 at 4° from the normal to the bc plane, with a root mean square of 5.39. The root-mean-square velocity is 3.11 × 10⁵ m/s. On their own k-mesh, these sums have 1.66 states per eV and atom at the Fermi level.", "The resistivity times λ is 5.59 × 10⁻¹⁶ Ω m² along b, 5.85 at 5° from c and 6.21 at 5° from the normal to the bc plane, with a harmonic mean of 5.87.", "These figures aren't quite converged: between the two densest k-meshes that were used, the lowest, the middle and the highest plasma frequency differ by 0.26, 0.34 and 0.30 eV, and their root mean square by 6%.", "These figures fail our check of the slopes at some points, where the interpolated ones are about 8% too shallow.", "The remaining notes are on the crystal's structure and ground state.", "The magnetic order is undecided, since the lowest states are too close to rank with confidence. Only some starts reach its moments, and DFT often gives such a metal moments that the real one lacks, so this one's may not be real.", "The moments vanish in a run with spin–orbit coupling, so the magnetic order that is given may exist only without it."]}, "run_times": {"this_property": ["r²SCAN single point with band energies, 92 runs (16 atoms, 432 k-points, spin-polarised): from 66 s (bands at 91 k-points) to 2.6 min (bands at 298 k-points) on 16 vCPUs (AMD EPYC), summing to 2.8 h.", "BoltzTraP2, band interpolation and Boltzmann transport, 4 runs (16 atoms): from 8 s (38 bands, 91 irreducible k-points) to 30 s (42 bands, 1,862 irreducible k-points) on 4 vCPUs (AMD EPYC), summing to 61 s.", "BoltzTraP2, band interpolation and Boltzmann transport, 2 runs (16 atoms, 42 bands): 93 s (5,263 irreducible k-points) and 15 min (15,520 irreducible k-points) on 32 vCPUs (AMD EPYC).", "Together these used 53 vCPU-hours."]}}